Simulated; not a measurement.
{"formula": "BaCaTe2", "space_group": "I4_1/amd", "property": "refractive index and optical absorption", "method": {"name": "r²SCAN with spin–orbit coupling, by independent particles, with the shift that would give HSE06's gap without the coupling, and without excitons, local fields or phonons", "program": "dft", "known_error": "In our tests it missed 15 measured gaps of compounds of Tl, Pb or Bi by 0.4 eV on average, mostly too low, and eight refractive indices were 4% too high."}, "notes": ["Each transition is smeared by 0.1 eV, which limits how well an onset is placed.", "The onsets share the error of HSE06's gap. In our tests on 150 semiconductors to which it gave 1 to 4 eV, HSE06 missed the measured gap by 0.3 eV on average, and was up to about 1 eV too narrow in ionic ones.", "The remaining notes are on the crystal's structure and ground state.", "The gap in r²SCAN+rVV10 is typically 20 to 30% too narrow, by our tests.", "With spin–orbit coupling a gap in r²SCAN+rVV10 is usually too narrow, so it needn't be nearer the real one than the gap without."], "caution": "The crystal's structure or ground state is in some doubt; see the notes after the results.", "values": {"refractive_index_at_long_wavelengths": 2.38, "electronic_permittivity": 5.68, "refractive_index_at_589_nm": 2.6, "refractive_index_at_589_nm_by_polarisation": {"across c": 2.6, "along c": 2.61}, "birefringence_at_long_wavelengths": 0.005, "birefringence_at_589_nm": 0.014, "abbe_number": null, "onset_of_direct_absorption_at_1_per_μm_eV": 2.56, "onset_above_band_gap_eV": 0.52, "onset_of_direct_absorption_at_10_per_μm_eV": 3.08, "direct_absorption_at_589_nm_per_μm": 0, "efficiency_of_an_ideal_solar_cell_0.5_μm_thick_by_direct_absorption_percent": 9.2}, "structure": {"origin_choice": 2, "cell": {"a": 6.753, "c": 13.287}, "sites": [["Ba", "4a", 0, 0.75, 0.125], ["Ca", "4b", 0, 0.25, 0.375], ["Te", "8e", 0, 0.25, 0.1376]], "relaxed_in": "r²SCAN+rVV10", "starting_structure": "a calculated one from the Alexandria database"}, "ground_state": {"method": "r²SCAN+rVV10", "program": "dft", "energy_above_hull_meV_per_atom": 57, "magnetic_order": "none"}, "notes_on_the_results": {"notes": ["Every transition is moved up by 0.35 eV, which without the coupling would make the least direct gap 2.31 eV, as in HSE06. The coupling narrows r²SCAN's least direct gap by 0.27 eV, to 1.70 eV, which the shift makes 2.04 eV. It narrows r²SCAN's band gap by 0.27 eV, and the same change turns the 2.31 eV in HSE06 into 2.04 eV.", "Direct absorption that is under 1 per μm, but can still matter in a thick piece, begins at the least direct gap of 2.04 eV.", "The polarisations' onsets lie close together: their spread, from where one reaches 1 per μm to where all do, is 0.05 eV.", "Up to 9 eV, the mean ε₂, smoothed by 0.1 eV, has a peak of 8.6 at 5.8 eV.", "The mean index rises by 0.2672 from 656 to 486 nm, for an Abbe number of 6.0, which doesn't count, since the crystal absorbs at or near those wavelengths.", "Sunlight (AM1.5G) offers 13.7 mA/cm² above the band gap of 2.04 eV, of which a film 500 nm thick on a mirror, with no reflection at its front, absorbs 5.8. With only the radiative loss of a perfect absorber with that gap, a film's efficiency would be 9.2%.", "Without the coupling, by the same functional and shift, absorption would reach 1 per μm at 2.71 eV, which is 0.40 eV above its band gap of 2.31 eV; the index at 589 nm would be 2.58; a film's efficiency would be 7.5%.", "The remaining notes are on the crystal's structure and ground state.", "Another structure of this formula, one from Alexandria in space group R-3m, lies 31 meV per atom below the crystal."]}, "run_times": {"this_property": ["r²SCAN single point, 2 runs (8 atoms): 8 s (32 k-points) and 10 s (147 k-points) on 4 vCPUs (Intel Xeon).", "r²SCAN single point with band energies, 2 runs (8 atoms, 32 k-points): 10 s (bands at 6 k-points) and 20 s (bands at 39 k-points) on 4 vCPUs (Intel Xeon).", "HSE06 single point (8 atoms, 32 k-points): 7 s on 16 vCPUs (AMD EPYC).", "r²SCAN+SOC single point with band energies (8 atoms, 32 k-points, with a search for the band edges over many further k-points): 15 s on 16 vCPUs (Intel Xeon).", "r²SCAN+SOC single point with independent-particle optics (8 atoms, 75 k-points, 4,800-point k-mesh for the optics, 248 bands): 5.1 min on 16 vCPUs (AMD EPYC).", "r²SCAN single point with independent-particle optics (8 atoms, 75 k-points, 4,800-point k-mesh for the optics, 124 bands): 44 s on 16 vCPUs (AMD EPYC).", "r²SCAN single point with independent-particle optics (8 atoms, 75 k-points, 124 bands, k·p interpolation between the k-points): 94 s on 4 vCPUs (Intel Xeon).", "Together these used 1.8 vCPU-hours."]}}